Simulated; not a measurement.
{"formula": "Na2In2As3", "space_group": "C2/m", "property": "electric field gradients and quadrupole couplings", "method": {"name": "r²SCAN+rVV10", "program": "dft", "known_error": "In our tests on 74 crystals, 83 quadrupole couplings of various elements lay typically 10% from the measured ones, and within 25% four times in five, though small ones can be far off."}, "notes": ["The gradients are for atoms at rest. Vzz is the tensor's principal value of largest size. A coupling is the size of eQVzz/h, for the isotope's tabulated quadrupole moment Q (Stone, IAEA, INDC(NDS)-0833, 2021). A site's number counts its element's sites in the structure's order.", "Spin–orbit coupling is left out, which can move the gradients at and beside In. In our tests it moved some heavy elements' by next to nothing, and Bi's in Bi₂Se₃ by over half."], "caution": "Some of these results are doubtful; see the notes after them.", "values": {"sites": {"Na1": {"Vzz_1e21_V_per_m2": 0.39, "asymmetry": 0.32, "isotope": "23Na", "quadrupole_coupling_size_MHz": 0.982, "highest_NQR_line_MHz": 0.499}, "Na2": {"Vzz_1e21_V_per_m2": 0.51, "asymmetry": 0.77, "isotope": "23Na", "quadrupole_coupling_size_MHz": 1.28, "highest_NQR_line_MHz": 0.7}, "In1": {"Vzz_1e21_V_per_m2": 12.8, "asymmetry": 0.43, "isotope": "115In", "quadrupole_coupling_size_MHz": 239, "highest_NQR_line_MHz": 39.2}, "In2": {"Vzz_1e21_V_per_m2": -6.34, "asymmetry": 0.56, "isotope": "115In", "quadrupole_coupling_size_MHz": 118, "highest_NQR_line_MHz": 19.2}, "As1": {"Vzz_1e21_V_per_m2": -6.3, "asymmetry": 0.69, "Vzz_axis": "at 88° to its shortest bond (to In)", "isotope": "75As", "quadrupole_coupling_size_MHz": 47.4, "highest_NQR_line_MHz": 25.5}, "As2": {"Vzz_1e21_V_per_m2": 8.35, "asymmetry": 0.2, "Vzz_axis": "along b", "isotope": "75As", "quadrupole_coupling_size_MHz": 62.8, "highest_NQR_line_MHz": 31.6}, "As3": {"Vzz_1e21_V_per_m2": -23.0, "asymmetry": 0.87, "Vzz_axis": "along b", "isotope": "75As", "quadrupole_coupling_size_MHz": 173, "highest_NQR_line_MHz": 96.6}}}, "structure": {"cell": {"a": 16.499, "b": 4.388, "c": 12.056, "beta": 127.99}, "sites": [["Na", "4i", 0.1106, 0, 0.4771], ["Na", "4i", 0.2264, 0, 0.8207], ["In", "4i", 0.0983, 0, 0.1671], ["In", "4i", 0.4539, 0, 0.2024], ["As", "4i", 0.1234, 0, 0.9684], ["As", "4i", 0.3423, 0, 0.676], ["As", "4i", 0.4141, 0, 0.3829]], "relaxed_in": "r²SCAN+rVV10", "starting_structure": "a calculated one from the Alexandria database"}, "ground_state": {"method": "r²SCAN+rVV10", "program": "dft", "energy_above_hull_meV_per_atom": 61, "magnetic_order": "none"}, "notes_on_the_results": {"notes": ["By Löwdin's projections, As1's p orbital along the axis of Vzz holds 1.40 electrons, and the two across it 1.25 each on average; As2's p orbital along the axis of Vzz holds 1.17 electrons, and the two across it 1.36 each on average; As3's p orbital along the axis of Vzz holds 1.61 electrons, and the two across it 1.15 each on average. These counts move charge from anions to cations, so they compare only between sites with like neighbours, and to about 0.03 electron. In our tests such counts followed large changes of a gradient, but not always those of about 10%.", "At Na1, Na2, In1 and In2, a coarser mesh of k-points may change the gradient by up to a quarter, or by 0.04 × 10²¹ V/m² where it is small.", "Where the asymmetry is near 1, Vzz's sign and axis say little.", "The remaining notes are on the crystal's structure and ground state.", "The ground state's bands, in r²SCAN+rVV10, touch or overlap only slightly, and that functional can close a real gap."]}, "run_times": {"this_property": ["r²SCAN+rVV10 single point with electric field gradients, 2 runs (14 atoms): 43 s (300 k-points) and 76 s (648 k-points) on 16 vCPUs (Intel Xeon).", "r²SCAN+rVV10 single point (14 atoms, 300 k-points): 39 s on 16 vCPUs (Intel Xeon).", "Together these used 42 vCPU-minutes."]}}